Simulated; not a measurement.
{"material": "amorphous SiO₂/largely crystalline HfO₂ with an oxide layer of 75% Ta and 25% Al", "family": "dipole layers between amorphous silica and largely crystalline hafnia", "design": {"dopant": "Al", "codopant": "Ta", "share": 75}, "added_cations_1e14_per_cm2": {"Al": 1.81, "Ta": 5.44}, "method": "Learned potentials made this structure. NEP89 quenched the two films, and PET-MAD relaxed them, and then, with every mass set to 25 u, melted the middle of the stack at 5000 K, held it at 3200 K for 4.5 ps, cooled it to 1400 K in 9 ps and then to 100 K, and relaxed it. r²SCAN at 500 eV (PAW, Γ point, dipole correction) then relaxed it for up to 12 steps, towards 0.12 eV/Å. Atoms tagged 0 stayed where the potentials put them, and those tagged 2 moved as one body. The undoped stacks' and crystalline oxides' values were calculated beforehand in the DFT code, with the same PAW files. A threshold shift is the vacuum step of a blank, which is the same stack with a layer of HfO₂, less this stack's.", "check_against_measurements": "This method missed its check: for six elements, differences between mean shifts were 0.32 V off, where 0.25 was allowed and predicting no change gives 0.44. That supports a large change's direction, and not its size. The other quantities are unchecked. Measured with Al alone, in other stacks: +40 mV for each 10¹⁴/cm² (Suarez-Segovia et al., IEEE Electron Device Letters), and +0.12 V for 0.56 nm of its oxide (Zheng et al., IEEE Transactions on Electron Devices, 2022).", "limits": "There is no silicon channel, gate metal or fixed charge, and the layer was put at the interface by hand. The potentials have no explicit long-range electrostatics. PET-MAD's energies favour large dipoles more than r²SCAN's do, so it probably exaggerates differences between layers. The slab's free faces can set its gap. The melt's height is fixed by an assumed volume for each oxide, which the added thickness mostly repeats.", "note": "This is one small glass. Its step scatters from glass to glass by 0.6 to 1.2 V, depending on the layer, so only the mean of many is a prediction. A state's shares are as the DFT code divides it among the atoms, and another division would give other shares.", "zero_of_the_shifts": "The blank only adds HfO₂ to HfO₂, which should shift nothing, yet its vacuum step lies 0.26 ± 0.05 V from that of the stack with no layer, for an unknown cause. So the zero of these shifts is unsure by about that much, and those from the blank were mostly more negative than the measured ones.", "threshold_shift_of_all_cells_V": {"mean": 0.017, "standard_error": 0.079, "cells": 126, "mean_from_the_stack_with_no_layer": 0.278}, "r2SCAN": {"vacuum_step_hafnia_less_silica_eV": -1.359, "slab_gap_eV": 4.05, "highest_filled_state_shares": {"O": 0.95, "Si": 0.0, "Hf": 0.05, "Al": 0.0, "Ta": 0.0}, "lowest_empty_state_shares": {"O": 0.33, "Si": 0.0, "Hf": 0.06, "Al": 0.0, "Ta": 0.61}, "threshold_shift_V": 0.008, "largest_force_left_eV_per_angstrom": 0.051, "dopants": {"Al": {"effective_coordination_number": 3.97, "oxygen_bond_angstrom": 1.753, "share_of_its_oxygens_on_Si": 0.14, "share_of_its_oxygens_on_Hf": 0.43}, "Ta": {"effective_coordination_number": 4.89, "oxygen_bond_angstrom": 1.937, "share_of_its_oxygens_on_Si": 0.05, "share_of_its_oxygens_on_Hf": 0.5}}, "Si_O_Si_bridges": 47, "oxygens_on_one_Si": 2, "O_O_bonds": 0}, "structure_from_the_learned_potentials": {"cell_angstrom": [10.5, 10.5, 29.0], "elements": "O O O O Si O O Si O Si O Si O O O O O Si Si O O Si Si Si O Si O O O Si O O O Si Si O O O Si O Si O O Si O Si O O Si O O O O O Si O O O O O O Si O Si Si O O O Si O O Si O O Hf O O O O O Hf O Hf Hf O O O Hf Hf O Hf Hf O O Hf Hf O O O O O O O O O Hf O O Hf Hf O O O O O O O Hf O O O Hf Hf Hf O Hf Hf O O O Hf O O O Hf O O O Hf O Hf O Hf O O Al O O O O O O O O O O O Ta Ta O O O Ta O Ta O Al Ta Ta O", "tags": "11101010110011101010101001111111010100000111000000000001100111001111000111221212221211212222211111112212122121221211212111211122221221122111212211111111111111111111111111", "positions_angstrom": [[2.432, 5.934, 11.309], [7.842, 8.464, 9.39], [9.666, 2.579, 11.912], [5.884, 2.443, 5.371], [0.516, 2.011, 11.267], [0.564, 1.267, 5.286], [6.956, 2.175, 11.852], [8.22, 1.629, 8.171], [8.622, 6.061, 9.424], [3.645, 5.377, 10.377], [4.979, 0.571, 7.137], [3.121, 4.092, 7.554], [7.074, 10.054, 11.297], [0.724, 9.612, 9.573], [1.254, 8.259, 11.799], [8.508, 2.124, 5.132], [9.429, 9.294, 11.441], [9.2, 8.319, 5.749], [1.497, 8.383, 8.854], [8.0, 7.351, 5.142], [5.688, 0.985, 9.71], [5.835, 0.018, 8.39], [7.995, 8.761, 10.971], [1.862, 1.843, 8.649], [3.276, 1.653, 5.502], [4.382, 7.802, 8.933], [8.242, 1.69, 9.782], [3.139, 4.958, 8.905], [10.215, 6.05, 11.599], [1.073, 6.783, 11.101], [8.02, 4.614, 11.625], [0.882, 7.023, 9.499], [7.012, 6.582, 7.42], [8.657, 5.983, 11.07], [3.934, 6.487, 6.041], [3.022, 8.536, 9.374], [9.583, 1.3, 7.368], [5.411, 6.386, 5.347], [4.66, 1.943, 6.321], [0.157, 7.94, 5.099], [6.974, 6.236, 5.818], [0.842, 0.501, 11.823], [3.099, 1.894, 9.742], [8.198, 3.15, 12.326], [1.915, 0.639, 7.557], [9.534, 1.0, 5.765], [1.792, 3.168, 7.686], [2.84, 7.321, 5.182], [8.152, 7.243, 8.38], [7.395, 0.229, 7.983], [2.162, 9.77, 5.296], [4.149, 7.168, 7.483], [7.429, 4.682, 5.5], [3.195, 5.057, 6.266], [1.643, 8.293, 5.679], [3.863, 1.59, 12.419], [4.695, 6.617, 10.045], [9.048, 9.944, 5.497], [7.467, 2.858, 7.413], [7.822, 7.283, 11.65], [4.14, 3.988, 11.095], [6.986, 1.075, 10.691], [4.41, 3.12, 7.41], [1.981, 0.748, 5.911], [3.287, 2.581, 11.241], [0.547, 1.935, 9.63], [5.45, 8.996, 8.751], [2.558, 3.7, 17.872], [7.337, 3.072, 5.805], [9.196, 7.953, 7.351], [1.437, 8.235, 7.276], [0.479, 9.566, 11.192], [5.355, 6.1, 17.813], [0.49, 5.964, 20.019], [2.255, 0.56, 23.473], [0.502, 6.959, 23.897], [0.937, 5.211, 15.18], [2.258, 9.807, 21.889], [7.478, 8.771, 20.263], [5.756, 9.814, 21.885], [9.254, 0.561, 23.471], [5.755, 7.287, 22.086], [9.122, 9.982, 19.814], [5.755, 0.564, 23.469], [4.106, 5.97, 20.013], [9.18, 0.879, 18.064], [5.755, 2.037, 22.079], [7.384, 2.191, 18.526], [7.506, 8.401, 22.369], [7.506, 4.518, 23.842], [5.755, 5.813, 23.474], [0.506, 3.146, 22.371], [4.006, 4.518, 23.845], [0.632, 3.398, 20.056], [9.228, 9.67, 16.489], [0.386, 2.078, 18.516], [8.838, 5.036, 15.657], [7.557, 5.945, 19.659], [6.08, 7.592, 15.329], [5.176, 10.019, 14.293], [0.505, 4.516, 23.842], [9.256, 7.282, 22.076], [0.33, 2.944, 16.511], [7.508, 6.961, 23.896], [9.472, 8.742, 18.186], [7.506, 3.151, 22.368], [2.255, 7.279, 22.083], [5.716, 3.487, 18.342], [4.004, 8.399, 22.373], [9.211, 4.935, 19.774], [7.505, 9.769, 23.844], [0.504, 9.766, 23.839], [7.508, 3.437, 20.236], [2.255, 2.03, 22.081], [4.016, 8.687, 20.246], [0.55, 8.68, 20.258], [4.003, 6.959, 23.901], [5.864, 4.925, 19.747], [9.256, 2.033, 22.081], [5.738, 1.004, 18.238], [3.859, 3.389, 20.203], [2.317, 4.852, 19.756], [4.004, 3.15, 22.371], [3.972, 7.534, 18.575], [9.184, 8.002, 15.348], [2.224, 10.229, 19.862], [2.255, 5.81, 23.474], [5.754, 4.565, 21.887], [4.004, 1.71, 23.897], [4.006, 9.768, 23.846], [4.073, 2.132, 18.627], [7.504, 1.711, 23.894], [9.253, 9.81, 21.886], [4.04, 0.699, 20.059], [5.826, 10.012, 19.764], [9.256, 4.559, 21.885], [0.505, 1.708, 23.9], [5.502, 8.885, 18.071], [0.688, 7.496, 18.602], [2.484, 9.96, 14.343], [9.255, 5.812, 23.468], [0.373, 0.668, 20.001], [0.506, 8.396, 22.368], [2.257, 4.558, 21.89], [9.91, 6.128, 17.732], [6.734, 3.08, 15.049], [6.153, 4.72, 15.331], [0.616, 10.372, 16.278], [9.141, 3.541, 18.278], [2.215, 1.235, 18.378], [1.07, 7.742, 16.386], [3.501, 5.121, 15.633], [7.267, 10.007, 16.234], [2.668, 2.4, 15.048], [7.692, 2.551, 16.443], [2.3, 8.962, 18.277], [8.037, 3.147, 13.905], [2.226, 9.362, 16.069], [5.53, 9.293, 16.041], [3.826, 7.912, 16.348], [3.854, 0.024, 16.38], [7.514, 0.751, 19.989], [3.944, 0.988, 14.255], [2.324, 6.326, 18.318], [2.073, 3.888, 15.969], [5.31, 2.105, 14.819], [9.151, 3.531, 16.447], [10.067, 6.411, 15.871], [5.121, 6.062, 15.967], [1.765, 2.95, 11.723]]}, "structure_after_r2SCAN": {"cell_angstrom": [10.5, 10.5, 29.0], "elements": "O O O O Si O O Si O Si O Si O O O O O Si Si O O Si Si Si O Si O O O Si O O O Si Si O O O Si O Si O O Si O Si O O Si O O O O O Si O O O O O O Si O Si Si O O O Si O O Si O O Hf O O O O O Hf O Hf Hf O O O Hf Hf O Hf Hf O O Hf Hf O O O O O O O O O Hf O O Hf Hf O O O O O O O Hf O O O Hf Hf Hf O Hf Hf O O O Hf O O O Hf O O O Hf O Hf O Hf O O Al O O O O O O O O O O O Ta Ta O O O Ta O Ta O Al Ta Ta O", "tags": "11101010110011101010101001111111010100000111000000000001100111001111000111221212221211212222211111112212122121221211212111211122221221122111212211111111111111111111111111", "positions_angstrom": [[2.453, 5.941, 11.309], [7.834, 8.455, 9.396], [9.725, 2.565, 11.891], [5.884, 2.443, 5.371], [0.572, 1.993, 11.26], [0.564, 1.267, 5.286], [7.045, 2.142, 11.899], [8.22, 1.629, 8.171], [8.696, 6.076, 9.373], [3.653, 5.424, 10.337], [4.979, 0.571, 7.137], [3.121, 4.092, 7.554], [7.077, 10.034, 11.305], [0.693, 9.591, 9.567], [1.249, 8.248, 11.8], [8.508, 2.124, 5.132], [9.426, 9.279, 11.455], [9.2, 8.319, 5.749], [1.498, 8.386, 8.849], [8.0, 7.351, 5.142], [5.704, 0.978, 9.726], [5.835, 0.018, 8.39], [7.995, 8.741, 10.978], [1.862, 1.843, 8.649], [3.276, 1.653, 5.502], [4.376, 7.83, 8.917], [8.245, 1.679, 9.784], [3.113, 4.99, 8.884], [10.231, 6.03, 11.578], [1.088, 6.773, 11.094], [8.04, 4.562, 11.389], [0.92, 7.012, 9.493], [7.012, 6.582, 7.42], [8.693, 5.971, 11.007], [3.934, 6.487, 6.041], [3.022, 8.573, 9.361], [9.583, 1.3, 7.368], [5.411, 6.386, 5.347], [4.66, 1.943, 6.321], [0.157, 7.94, 5.099], [6.974, 6.236, 5.818], [0.864, 0.48, 11.814], [3.126, 1.918, 9.703], [8.267, 3.192, 12.233], [1.915, 0.639, 7.557], [9.534, 1.0, 5.765], [1.792, 3.168, 7.686], [2.84, 7.321, 5.182], [8.152, 7.243, 8.38], [7.395, 0.229, 7.983], [2.162, 9.77, 5.296], [4.149, 7.168, 7.483], [7.429, 4.682, 5.5], [3.195, 5.057, 6.266], [1.643, 8.293, 5.679], [4.061, 1.796, 12.337], [4.7, 6.658, 10.028], [9.048, 9.944, 5.497], [7.467, 2.858, 7.413], [7.841, 7.243, 11.627], [4.193, 4.052, 11.018], [7.003, 1.061, 10.711], [4.41, 3.12, 7.41], [1.981, 0.748, 5.911], [3.345, 2.656, 11.166], [0.563, 1.912, 9.629], [5.458, 9.0, 8.735], [2.826, 4.365, 17.73], [7.337, 3.072, 5.805], [9.196, 7.953, 7.351], [1.437, 8.235, 7.276], [0.472, 9.552, 11.186], [5.704, 6.732, 17.685], [0.811, 6.673, 19.877], [2.606, 1.291, 23.33], [0.854, 7.69, 23.755], [1.287, 5.862, 15.018], [2.61, 10.538, 21.746], [7.836, 9.484, 20.117], [6.107, 10.545, 21.743], [9.605, 1.292, 23.328], [6.107, 8.018, 21.944], [9.486, 10.685, 19.661], [6.106, 1.295, 23.327], [4.465, 6.671, 19.888], [9.543, 1.559, 17.912], [6.106, 2.768, 21.937], [7.728, 2.879, 18.406], [7.858, 9.132, 22.226], [7.857, 5.25, 23.7], [6.106, 6.544, 23.331], [0.858, 3.877, 22.228], [4.358, 5.249, 23.703], [0.984, 4.107, 19.919], [9.571, 10.376, 16.348], [0.759, 2.777, 18.375], [9.195, 5.653, 15.455], [7.905, 6.647, 19.493], [6.48, 8.204, 15.241], [5.553, 10.595, 14.176], [0.857, 5.247, 23.7], [9.607, 8.013, 21.934], [0.647, 3.579, 16.348], [7.86, 7.692, 23.753], [9.829, 9.432, 18.035], [7.857, 3.882, 22.226], [2.607, 8.01, 21.94], [6.062, 4.163, 18.219], [4.355, 9.13, 22.23], [9.547, 5.625, 19.627], [7.857, 10.5, 23.701], [0.855, 10.497, 23.697], [7.866, 4.154, 20.096], [2.607, 2.76, 21.939], [4.354, 9.395, 20.101], [0.908, 9.388, 20.105], [4.354, 7.69, 23.758], [6.218, 5.622, 19.601], [9.608, 2.764, 21.939], [6.08, 1.684, 18.11], [4.199, 4.099, 20.057], [2.654, 5.548, 19.621], [4.356, 3.881, 22.228], [4.331, 8.2, 18.449], [9.557, 8.686, 15.237], [2.577, 10.914, 19.711], [2.606, 6.541, 23.332], [6.106, 5.296, 21.745], [4.356, 2.44, 23.754], [4.358, 10.499, 23.704], [4.418, 2.816, 18.503], [7.856, 2.442, 23.752], [9.604, 10.541, 21.743], [4.389, 1.406, 19.935], [6.18, 10.708, 19.622], [9.608, 5.29, 21.742], [0.856, 2.439, 23.758], [5.854, 9.55, 17.951], [1.015, 8.167, 18.461], [2.816, 10.47, 14.222], [9.606, 6.543, 23.326], [0.73, 1.38, 19.857], [0.858, 9.127, 22.226], [2.609, 5.289, 21.747], [10.24, 6.793, 17.56], [6.986, 3.651, 14.98], [6.488, 5.322, 15.226], [0.989, 11.002, 16.174], [9.497, 4.222, 18.136], [2.578, 1.897, 18.233], [1.44, 8.335, 16.241], [3.848, 5.728, 15.525], [7.604, 10.682, 16.127], [2.96, 3.009, 14.896], [8.013, 3.216, 16.347], [2.648, 9.62, 18.129], [8.205, 3.491, 13.782], [2.546, 9.936, 15.961], [5.906, 9.895, 15.914], [4.202, 8.516, 16.233], [4.192, 0.637, 16.233], [7.878, 1.454, 19.852], [4.244, 1.5, 14.223], [2.669, 7.013, 18.212], [2.389, 4.513, 15.805], [5.565, 2.696, 14.755], [9.48, 4.175, 16.311], [10.391, 7.052, 15.701], [5.465, 6.682, 15.842], [1.821, 2.945, 11.685]]}, "run_times": ["melt and quench of 2 cells with the learned potential PET-MAD, 64 runs (170 atoms): 2,696 to 5,265 s each on 4 vCPUs (AMD EPYC, Intel Xeon).", "r²SCAN relaxation, 128 runs (170 atoms): 122 to 1,030 s each on 16 vCPUs (AMD EPYC, Intel Xeon).", "HSE06 single point, 4 runs (170 atoms): 577 to 1,175 s each on 16 vCPUs (Intel Xeon)."]}